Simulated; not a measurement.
{"formula": "Ca2CmTaO6", "space_group": "Pc", "property": "refractive index and optical absorption", "method": {"name": "r²SCAN by independent particles, moved to HSE06's gap, without excitons, local fields, phonons or spin–orbit coupling", "program": "dft", "known_error": "We have no test on magnets, and in our tests on 54 other crystals with direct gaps over 1.2 eV, it missed the refractive index measured below the gap by 3% on average."}, "notes": ["In a magnet one shift for all transitions is crude, and those within an ion's own shell, which colour many such crystals, are missing. If p, d or f levels of Cm form a band edge, spin–orbit coupling mixes them, which can brighten a weak or forbidden transition, though not one that parity forbids. r²SCAN misplaces the f levels of Cm, so the transitions from or to them are unreliable.", "Spin–orbit coupling, which is left out, narrows the band gap by an estimated 0.55 eV, and may move the onsets by as much.", "The onsets share the error of HSE06's gap. We have no test on such magnets, and in our tests on four magnetic dioxides of actinides HSE06 missed the measured gap by 0.3 eV on average.", "The remaining notes are on the crystal's structure and ground state.", "Nearly all the compounds of Cm from which the hull is built are copies of like elements' compounds, so a missing competing phase is likelier than usual.", "In a wide-gap oxide of Ti, V, Nb, Ta, Mo or W, the gap in r²SCAN is typically 0 to 15% below the measured edge of absorption, by our tests.", "With spin–orbit coupling a gap in r²SCAN is usually too narrow, so it needn't be nearer the real one than the gap without.", "r²SCAN can choose the wrong magnetic order, or give one to a crystal that really has none."], "caution": "The crystal's structure or ground state is in some doubt; see the notes after the results.", "values": {"refractive_index_at_long_wavelengths": 1.99, "electronic_permittivity": 3.97, "refractive_index_at_589_nm": 2.03, "refractive_index_at_589_nm_by_polarisation": {"at 17° from c": 2.0, "along b": 2.04, "at 17° from a": 2.04}, "birefringence_at_long_wavelengths": 0.038, "birefringence_at_589_nm": 0.041, "abbe_number": 41, "onset_of_direct_absorption_at_1_per_μm_eV": 5.73, "onset_above_band_gap_eV": 0.32, "onset_of_direct_absorption_at_10_per_μm_eV": 5.81, "direct_absorption_at_589_nm_per_μm": 0, "efficiency_of_an_ideal_solar_cell_0.5_μm_thick_by_direct_absorption_percent": 0.0}, "structure": {"cell": {"a": 5.592, "b": 5.879, "c": 9.828, "beta": 124.34}, "sites": [["Ca", "2a", 0, 0.1953, 0], ["Ca", "2a", 0.2295, 0.2463, 0.7463], ["Cm", "2a", 0.4567, 0.3099, 0.4905], ["Ta", "2a", 0.7294, 0.2471, 0.2452], ["O", "2a", 0.0807, 0.0734, 0.3046], ["O", "2a", 0.3904, 0.428, 0.1938], ["O", "2a", 0.4944, 0.0392, 0.6741], ["O", "2a", 0.6207, 0.3049, 0.0179], ["O", "2a", 0.8325, 0.1909, 0.4751], ["O", "2a", 0.9812, 0.4741, 0.8209]], "relaxed_in": "r²SCAN", "starting_structure": "a guess, made by putting other elements into another crystal's structure, with its cell estimated from like compounds, by learned potentials and a fit to DFT's volumes"}, "ground_state": {"method": "r²SCAN", "program": "dft", "energy_above_hull_meV_per_atom": 0, "magnetic_order": "ferromagnetic", "kind_of_order_is_decided_in_this_method": false}, "notes_on_the_results": {"notes": ["Every transition is moved up by 1.39 eV, which makes the least direct gap 5.71 eV, as in HSE06. The band gap in HSE06 is 5.41 eV, and without a phonon or the flip of a spin nothing is absorbed between the two.", "The transition across r²SCAN's least direct gap, at Γ, is weak: its Kane energy 2|p|²/m is 0.05 eV, as a mean over polarisations. The first transition at that point whose mean Kane energy is 1 eV or more lies 0.56 eV higher.", "The polarisations' onsets lie close together: their spread, from where one reaches 1 per μm to where all do, is 0.03 eV.", "Up to 13 eV, the mean ε₂, smoothed by 0.1 eV, has peaks of 5.6 at 7.8 eV and 4.7 at 10.0 eV.", "The remaining notes are on the crystal's structure and ground state.", "The magnetic order is undecided, since the lowest states are too close to rank with confidence.", "The gap depends on the order: in r²SCAN and on the same k-points, another state, with opposed spins and no net moment, has a gap that is 0.20 eV wider."]}, "run_times": {"this_property": ["HSE06 single point with band energies (20 atoms, 24 k-points, bands at 8 k-points, spin-polarised): 6.2 min on 16 vCPUs (Intel Xeon).", "r²SCAN single point with independent-particle optics, 2 runs (20 atoms, 150 k-points, spin-polarised): 2.5 min (1 k-point for the optics, 89 empty bands) and 11 min (113 empty bands, k·p interpolation between the k-points) on 16 vCPUs (Intel Xeon).", "Together these used 5.2 vCPU-hours."]}}